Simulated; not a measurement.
{"reaction": "[Fe(OH)₃(H₂O)₃] + e⁻ ⇌ [Fe(OH)₃(H₂O)]⁻ + 2 H₂O", "what": "Reduction of Fe(III) with only water's ligands, at a net charge of 0, to Fe(II), with no proton", "about": "An equilibrium in water at 25 °C and infinite dilution, of the sort that decides what wet etches, cleans and polishes dissolve and keep in solution. A complex here has one central atom, and is given in its lowest form found, with whatever number of bound waters that has. Ions and ligands are crossed to fill series, so many of these species would really precipitate, polymerise or react further, or form too slowly to be seen, and none of that is considered.", "series": ["Reduction of M(III) with only water's ligands, at a net charge of 0, to M(II), with no proton", "Reduction of Fe(III) with only water's ligands, at a net charge of q, to Fe(II), with no proton"], "method": {"solvent": "There are two models of the water, both inside a continuum. The fuller one gives each solute 12 explicit outer waters, beyond any that are bound to its centre. The other has no outer waters. The continuum has no hydrogen bonds, and hydrates small or highly charged ions too weakly, so without outer waters a reaction that neutralises charge is often too favourable by many powers of ten.", "structures": "The learned potential OrbMol-v2, with a cheap continuum and corrections from DFT, searched the number of bound waters, the donors, the protons' places, the shape and the conformation. The lowest forms were then relaxed in B3LYP-D4 by PySCF, in C-PCM water with SMD's radii, with def2-SVP on H to F, def2-TZVP on heavier atoms (less the main groups' f functions), and diffuse functions on N, chalcogens and halogens. They were ranked by their free energy in ωB97M-V, the main method, less 8 kJ/mol for each bound water, which is our estimate of its gain from outer waters. The lowest was given outer waters, as were any close second and any likely form with one or two more bound waters, which may last only among outer ones. The lowest of those was then taken, by that method and the potential's vibrations, or by DFT's own where those were in doubt. It's used in every method. The model with no outer waters uses the form from which that cluster was begun, which needn't be its own lowest. Except under its clusters, a species is described below as it is with no outer waters.", "outer_waters": "The learned potential searched about 250 arrangements of the outer waters on that form, and B3LYP-D4 relaxed the whole of the likeliest cluster in which the solute keeps its protons and ligands. Its vibrations are from one-sided differences of DFT's forces, less the potential's estimate of their anharmonic error. A solute X has the chemical potential of X(H₂O)₁₂, less that of (H₂O)₁₂ at a twelfth of the liquid's concentration. One minimum so stands for the liquid's many arrangements. Bound waters may come off as it relaxes, which leaves more than 12 outer ones, and those further ones are subtracted at water's own chemical potential. The solute's conformation isn't searched again among the waters, so it may keep an inner hydrogen bond that they would really open. A free ligand, or an ion with only water's ligands, usually has the mean of two or three independent searches. Any CCSD(T) value with outer waters is ωB97M-V's, plus what CCSD(T) changes in the reaction without them, in which each proton is for this counted as H₃O⁺ less H₂O. There is none if a species has another form among the waters.", "free_energies": "All methods share the terms for nuclear motion: a rigid rotor with B3LYP-D4's unscaled harmonic vibrations, from differences of its forces, with Grimme's free-rotor entropy for modes under about 100 cm⁻¹. Small imaginary wavenumbers, which waters' nearly free turns often give, count as real. The terms include the spin's multiplicity and the symmetry number, which for a complex and its clusters is that of its donors on the nearest ideal polyhedron, halved if it's chiral and its ligand isn't. A linear complex has the whole molecule's, if that is larger. Other forms, conformers and orbital degeneracy aren't counted. Solutes are at 1 mol/L, and water is the pure liquid.", "stand_ins": "So it searched again, with a closed-shell element standing in for the centre, for the forms and outer waters of [Fe(OH)₃(H₂O)]⁻. DFT relaxed both results with the real element, and the second was taken if it was clearly lower or a new form.", "energies": "Final energies are single points by PySCF, in the def2-TZVPD basis with density fitting, in SMD's continuum of water at 25 °C, with SMD18's radii for Br and I and at least 2 Å for each metal. Elements past Kr have def2's scalar-relativistic core potentials, and there is no other relativity, no spin–orbit coupling and no counterpoise correction. The second continuum is C-PCM, with 1.2 times the van der Waals radii (1.32 Å for H, and at least 2.4 Å for metals) and no surface tensions. The values in a vacuum are on the same structures. There most ions with two or more negative charges don't bind their last electrons, which only the basis holds in. ωB97M-V was repeated in def2-QZVPPD, as a check of the basis. Psi4 repeated ωB97M-V as a second code, with PCMSolver's IEF-PCM on the same spheres, in the median of five tilings. It began from PySCF's orbitals in a small basis, and took from PySCF SMD's surface tensions and any core potentials' integrals. Open shells are unrestricted. Several fillings of the centre's open shell were tried where its levels lie close.", "water": "With outer waters, a water molecule's chemical potential is the step from (H₂O)₁₂ to (H₂O)₁₃, by the means of about 16 searches of each. Without them, it's that of one molecule in the continuum, at 55.34 mol/L.", "protons": "With outer waters, the proton's chemical potential is calculated, as the step from (H₂O)₁₂ to H⁺(H₂O)₁₂. Without them it isn't calculated: its hydration free energy is −1112.5 kJ/mol, which Tissandier and colleagues derived from measurements (as given by Kelly, Cramer and Truhlar, J. Phys. Chem. B 111, 408).", "electrons": "The electron is at the standard hydrogen electrode, with H₂ gas at 1 bar calculated in the same method.", "properties": "Charges, spins and Wiberg's bond orders are of ωB97M-V's orbitals in SMD, in intrinsic atomic orbitals that are built on the free atoms' Hartree–Fock orbitals. The frontier levels are that calculation's too, where the lowest empty one is often a diffuse state, and the dipole is about the centre of mass.", "tests": "Of 464 species that were searched again with twice the starts, 13 came out over 14 kJ/mol lower with outer waters, which is 2.5 powers of ten in a constant, and 13 as much higher. The largest fall was 25 kJ/mol. Of 925 searches of outer waters on ions that had several, 1 ended over 25 kJ/mol above their middle one, or the lower of two. Such a stray is left out, but wouldn't be noticed in a complex with a ligand, which nearly always has only one. In 189 reactions with no outer waters, ωB97M-V/def2-QZVPPD was 2.9 kJ/mol from the main method on average (4.2% of their free energies' mean size). In 189 reactions with no outer waters, ωB97M-V by Psi4 was 0.9 kJ/mol from the main method on average (1.3% of their free energies' mean size).", "runs": "The runs below include those on rival forms, whose warnings needn't apply to the forms that are used."}, "results": [{"model": "with 12 outer waters", "equation": "[Fe(OH)₃(H₂O)₃] + e⁻ ⇌ [Fe(OH)₃(H₂O)]⁻ + 2 H₂O", "known_error": "Against 76 potentials that were measured, or follow from measured constants, ωB97M-V's values with 12 outer waters were 0.20 V off on average (34% of their mean size), with a mean error of +0.12. The other methods' average misses were: PBE0-D3(BJ) 0.19, r²SCAN-D4 0.31, CCSD(T) 0.08 (on 12). Between like-charged cases that differ only in the ion or the ligand, the 104 changes were off by 35% of their measured mean size, and 96% of the 83 of 0.2 V or more had the right sign. Within one oxidation state, the 46 changes were off by 14% of their measured mean size, and 100% of the 35 of 0.2 V or more had the right sign. The check of ωB97M-V, whose marks were 0.3 V, 50% and 85%, was passed. For the 5 with this case's charges, the mean error was +0.05, with a standard deviation of 0.33. For the 5 with this ion, the mean error was +0.23, with a standard deviation of 0.18. For the 47 with only water's ligands, the mean error was +0.14, with a standard deviation of 0.27.", "scatter": "Independent searches of one solute's outer waters scatter by about 6 kJ/mol, which here is a standard deviation of about 0.06 in the value.", "standard potential against the hydrogen electrode, in V": {"ωB97M-V": -0.12, "PBE0-D3(BJ)": 0.02, "r²SCAN-D4": -0.62}, "agreement": "The 3 methods differ in sign, and span 0.64, or 533% of ωB97M-V's value. They share the structures and the model of the water, whose errors aren't in that spread."}, {"model": "with no outer waters", "equation": "[Fe(OH)₃(H₂O)₃] + e⁻ ⇌ [Fe(OH)₃(H₂O)]⁻ + 2 H₂O", "known_error": "Against 76 potentials that were measured, or follow from measured constants, ωB97M-V's values with no outer waters were 0.47 V off on average (83% of their mean size), with a mean error of +0.43. The other methods' average misses were: PBE0-D3(BJ) 0.36, r²SCAN-D4 0.27, LC-ωPBE-D3(BJ) 0.44, CCSD(T) 0.29 (on 12). Between like-charged cases that differ only in the ion or the ligand, the 104 changes were off by 29% of their measured mean size, and 99% of the 83 of 0.2 V or more had the right sign. Within one oxidation state, the 46 changes were off by 18% of their measured mean size, and 100% of the 35 of 0.2 V or more had the right sign. The check of ωB97M-V, whose marks were 0.3 V, 50% and 85%, was missed. For the 5 with this case's charges, the mean error was +0.32, with a standard deviation of 0.23. For the 5 with this ion, the mean error was +0.36, with a standard deviation of 0.45. For the 47 with only water's ligands, the mean error was +0.43, with a standard deviation of 0.37.", "standard potential against the hydrogen electrode, in V": {"ωB97M-V": 0.04, "PBE0-D3(BJ)": -0.21, "r²SCAN-D4": -0.76, "LC-ωPBE-D3(BJ)": 0.11}, "agreement": "The 4 methods differ in sign, and span 0.87. They share the structures and the model of the water, whose errors aren't in that spread.", "in_another_continuum": {"ωB97M-V in C-PCM": -0.03}, "repeats": {"ωB97M-V": 0.044, "ωB97M-V/def2-QZVPPD": 0.018, "ωB97M-V by Psi4": 0.055}}], "free_energy's_parts_kJ_per_mol, with H₂ as the reductant": {"ωB97M-V energy in a vacuum": 1345.5, "ωB97M-V SMD solvation": -154.7, "the protons' cited hydration": -1112.5, "B3LYP-D4 nuclear motion, with spin and symmetry": -82.5, "total with no outer waters": -4.2, "ωB97M-V change to the model with outer waters": 16.1, "total with 12 outer waters": 11.9}, "species": [{"species": "[Fe(OH)₃(H₂O)₃]", "spin": "sextet", "spins_tried": ["sextet"], "ωB97M-V_⟨S²⟩": 8.757, "coordination_number": 6, "shape": "distorted octahedral", "opposite_each_other": ["H₂O and OH", "H₂O and OH", "H₂O and OH"], "bonds_to_the_centre": [{"donor": "OH", "B3LYP-D4_lengths_Å": [1.91, 1.911, 1.911], "ωB97M-V_bond_orders": [0.49, 0.49, 0.49]}, {"donor": "H₂O", "B3LYP-D4_lengths_Å": [2.266, 2.269, 2.27], "ωB97M-V_bond_orders": [0.13, 0.13, 0.13]}], "ωB97M-V_charges_e": {"Fe": 1.85, "H₂O, on average": 0.08, "OH, on average": -0.69}, "ωB97M-V_spin_on_the_centre": 4.26, "most_positive_proton": {"on": "O", "ωB97M-V_charge_e": 0.428, "B3LYP-D4_bond_length_Å": 0.971}, "ωB97M-V_levels_eV": {"highest filled": -10.058, "lowest empty": 0.019}, "ωB97M-V_dipole_D": 18.65, "ωB97M-V_SMD_solvation_energy_kJ_per_mol": -260.9, "B3LYP-D4_zero_point_energy_kJ_per_mol": 287.7, "symmetry_number": 3, "searched": {"relaxations by the learned potential": 264, "constitutions ranked by DFT": 10, "forms that DFT began to relax": 8}, "other_forms": [{"form": "[Fe(OH)₃(H₂O)₂]", "spin": "sextet", "shape": "trigonal bipyramidal", "donors": {"H₂O": 2, "OH": 3}, "free_energy_above_it_with_no_outer_waters_kJ_per_mol": {"ωB97M-V": -10.3, "PBE0-D3(BJ)": -15.7, "r²SCAN-D4": -10.3, "LC-ωPBE-D3(BJ)": -18.0}}, {"form": "[Fe(OH)₃(H₂O)]", "spin": "sextet", "shape": "tetrahedral", "donors": {"OH": 3, "H₂O": 1}, "free_energy_above_it_with_no_outer_waters_kJ_per_mol": {"ωB97M-V": -15.1, "PBE0-D3(BJ)": -24.7, "r²SCAN-D4": -15.5, "LC-ωPBE-D3(BJ)": -29.6}}], "B3LYP-D4_harmonic_wavenumbers_cm⁻¹": "66 88 97 114 122 127 153 156 181 182 184 204 209 211 221 232 234 282 379 384 402 486 487 518 522 525 537 634 645 652 1568 1571 1572 3751 3752 3754 3800 3801 3803 3830 3831 3831", "B3LYP-D4_atoms_Å": "Fe 0.000 0.000 0.000; O 1.233 0.048 1.905; O 1.242 1.226 -0.776; O 0.815 -1.675 -0.426; O -1.419 0.054 -1.279; O -1.388 -1.106 1.414; O -0.972 1.742 1.075; H 1.596 -1.870 0.113; H -1.936 1.751 0.954; H -1.682 -0.601 2.190; H -2.159 -0.530 -1.055; H 1.679 0.900 2.038; H 0.974 2.152 -0.685; H 0.745 -0.116 2.728; H -0.834 1.770 2.035; H -0.975 -1.909 1.772", "forms_compared_with_outer_waters": {"about": "Each is from its own search, and as DFT left it. Their free energies are by ωB97M-V and the learned potential's vibrations, and are unsure by about 10 kJ/mol. ", "forms": [{"form": "[Fe(OH)₃(H₂O)₃]", "spin": "sextet", "shape": "octahedral", "donors": {"H₂O": 3, "OH": 3}, "free_energy_kJ_per_mol": 0}, {"form": "[Fe(OH)₃(H₂O)₂]", "spin": "sextet", "shape": "trigonal bipyramidal", "donors": {"H₂O": 2, "OH": 3}, "free_energy_kJ_per_mol": 0}]}, "its_clusters_with_outer_waters": [{"hydrogen_bonds_given_to_the_outer_waters": 9, "hydrogen_bonds_taken_from_them": 7, "ωB97M-V_charge_on_them_e": -0.11, "B3LYP-D4_bonds_to_the_centre_Å": {"OH": [1.952, 1.952, 1.958], "H₂O": [2.147, 2.205, 2.215]}, "ωB97M-V_chemical_potential_less_that_with_no_outer_waters_kJ_per_mol": -28.4}, {"hydrogen_bonds_given_to_the_outer_waters": 6, "hydrogen_bonds_taken_from_them": 6, "ωB97M-V_charge_on_them_e": -0.11, "B3LYP-D4_bonds_to_the_centre_Å": {"OH": [1.923, 1.951, 1.96], "H₂O": [2.173, 2.189, 2.246]}, "ωB97M-V_chemical_potential_less_that_with_no_outer_waters_kJ_per_mol": -33.5}], "the_first_cluster's_B3LYP-D4_atoms_Å": "Fe 0.000 0.000 0.000; O 1.060 -0.228 1.920; O 1.596 0.936 -0.622; O 0.524 -1.804 -0.527; O -1.172 0.372 -1.523; O -1.590 -1.047 1.132; O -0.777 1.836 0.796; H 1.435 -1.812 -0.880; H -1.744 1.947 0.965; H -2.025 -0.594 1.898; H -1.217 -0.408 -2.101; H 1.812 0.408 1.938; H 1.365 1.529 -1.361; H 0.530 -0.006 2.725; H -0.303 2.270 1.547; H -1.212 -1.897 1.470; O -3.765 0.747 -1.144; H -2.775 0.676 -1.306; H -4.007 -0.183 -0.952; O -3.584 -1.984 -0.541; H -4.147 -2.630 -0.090; H -2.919 -1.695 0.129; O 0.155 2.323 -2.822; H -0.417 1.633 -2.388; H -0.188 3.169 -2.500; O 0.561 2.920 2.919; H 0.258 2.213 3.537; H 0.247 3.759 3.289; O 3.213 -1.036 -1.462; H 2.695 -0.240 -1.158; H 3.882 -1.175 -0.776; O -3.480 2.047 1.174; H -3.720 1.604 0.313; H -3.911 2.914 1.178; O -1.386 -2.664 -2.279; H -2.200 -2.537 -1.751; H -0.656 -2.417 -1.655; O -2.858 0.304 3.120; H -3.612 -0.123 3.555; H -3.230 0.999 2.521; O 2.836 1.898 1.554; H 2.432 1.691 0.669; H 2.163 2.439 2.013; O -0.350 0.640 4.108; H -0.227 0.278 4.998; H -1.307 0.529 3.887; O -0.182 -3.342 1.505; H 0.201 -2.903 0.691; H -0.646 -4.127 1.179; O -5.020 1.644 -3.427; H -4.553 1.330 -2.615; H -4.454 2.346 -3.779"}, {"species": "[Fe(OH)₃(H₂O)]⁻", "spin": "quintet", "spins_tried": ["quintet"], "ωB97M-V_⟨S²⟩": 6.009, "coordination_number": 4, "shape": "distorted tetrahedral", "bonds_to_the_centre": [{"donor": "OH", "B3LYP-D4_lengths_Å": [1.943, 1.946, 2.023], "ωB97M-V_bond_orders": [0.36, 0.36, 0.29]}, {"donor": "H₂O", "B3LYP-D4_lengths_Å": [2.229], "ωB97M-V_bond_orders": [0.13]}], "ωB97M-V_charges_e": {"Fe": 1.34, "OH, on average": -0.8, "H₂O": 0.06}, "ωB97M-V_spin_on_the_centre": 3.72, "most_positive_proton": {"on": "O", "ωB97M-V_charge_e": 0.428, "B3LYP-D4_bond_length_Å": 0.97}, "ωB97M-V_levels_eV": {"highest filled": -7.479, "lowest empty": 0.735}, "ωB97M-V_dipole_D": 7.06, "ωB97M-V_SMD_solvation_energy_kJ_per_mol": -354.0, "B3LYP-D4_zero_point_energy_kJ_per_mol": 154.9, "symmetry_number": 3, "searched": {"relaxations by the learned potential": 528, "constitutions ranked by DFT": 10, "forms that DFT began to relax": 15}, "other_forms": [{"form": "[Fe(OH)₃]⁻", "spin": "quintet", "shape": "trigonal planar", "donors": {"OH": 3}, "free_energy_above_it_with_no_outer_waters_kJ_per_mol": {"ωB97M-V": -16.9, "PBE0-D3(BJ)": -21.4, "r²SCAN-D4": -29.2, "LC-ωPBE-D3(BJ)": -19.7}}], "B3LYP-D4_harmonic_wavenumbers_cm⁻¹": "57 81 109 110 132 134 157 170 236 287 306 413 456 459 470 563 577 583 1571 3756 3813 3813 3814 3836", "B3LYP-D4_atoms_Å": "Fe 0.000 0.000 0.000; O -1.317 0.791 -1.317; O 1.756 0.838 -0.036; O -0.170 -1.904 0.347; O -1.229 1.003 1.566; H 1.758 1.789 -0.212; H -1.753 1.752 1.238; H -1.071 -2.255 0.309; H -1.128 0.552 -2.234; H -0.772 1.335 2.355", "forms_compared_with_outer_waters": {"about": "Each is from its own search, and as DFT left it. Their free energies are by ωB97M-V and the learned potential's vibrations, and are unsure by about 10 kJ/mol. ", "forms": [{"form": "[Fe(OH)₃(H₂O)]⁻", "spin": "quintet", "shape": "tetrahedral", "donors": {"OH": 3, "H₂O": 1}, "free_energy_kJ_per_mol": 0}, {"form": "[Fe(OH)₃(H₂O)₂]⁻", "spin": "quintet", "shape": "trigonal bipyramidal", "donors": {"OH": 3, "H₂O": 2}, "free_energy_kJ_per_mol": 7}, {"form": "[Fe(OH)₃]⁻", "spin": "quintet", "shape": "trigonal planar", "donors": {"OH": 3}, "free_energy_kJ_per_mol": 18}]}, "its_clusters_with_outer_waters": [{"hydrogen_bonds_given_to_the_outer_waters": 4, "hydrogen_bonds_taken_from_them": 6, "ωB97M-V_charge_on_them_e": -0.43, "B3LYP-D4_bonds_to_the_centre_Å": {"OH": [1.961, 1.973, 2.035], "H₂O": [2.203]}, "ωB97M-V_chemical_potential_less_that_with_no_outer_waters_kJ_per_mol": -33.2}, {"hydrogen_bonds_given_to_the_outer_waters": 5, "hydrogen_bonds_taken_from_them": 6, "ωB97M-V_charge_on_them_e": -0.43, "B3LYP-D4_bonds_to_the_centre_Å": {"OH": [1.965, 1.981, 2.033], "H₂O": [2.118]}, "ωB97M-V_chemical_potential_less_that_with_no_outer_waters_kJ_per_mol": -46.7}], "the_first_cluster's_B3LYP-D4_atoms_Å": "Fe 0.000 0.000 0.000; O -0.441 1.104 -1.560; O 1.783 0.363 0.911; O -0.323 -1.946 0.048; O -1.130 1.192 1.468; H 2.478 0.532 0.251; H -1.409 1.993 0.956; H -1.071 -2.264 0.573; H -0.738 0.613 -2.351; H -0.455 1.525 2.109; O 1.904 4.457 2.343; H 1.629 3.540 2.617; H 1.460 5.052 2.966; O 2.782 -1.314 2.606; H 2.417 -0.642 1.926; H 3.745 -1.211 2.577; O 2.924 -1.907 -1.857; H 3.097 -0.953 -1.700; H 2.723 -2.291 -0.970; O 2.050 -3.105 0.512; H 2.388 -2.615 1.291; H 1.133 -2.731 0.382; O 0.846 4.630 -0.161; H 0.880 5.556 -0.444; H 1.236 4.616 0.753; O -1.582 3.196 -0.369; H -1.245 2.457 -0.949; H -0.799 3.780 -0.265; O 1.632 2.673 -2.050; H 0.837 2.070 -1.918; H 1.486 3.389 -1.395; O 3.468 0.815 -1.395; H 4.370 1.160 -1.472; H 2.863 1.562 -1.661; O 0.254 -2.509 -2.518; H 1.205 -2.270 -2.441; H -0.074 -2.388 -1.585; O 1.121 1.940 2.847; H 1.355 1.420 3.648; H 1.489 1.387 2.078; O 1.860 0.068 4.809; H 2.242 -0.489 4.084; H 2.615 0.305 5.367; O -1.126 -0.560 -3.815; H -0.591 -1.291 -3.404; H -0.623 -0.293 -4.599"}], "run_times": ["a search by a learned potential (OrbMol-v2, with a cheap continuum), with single points by B3LYP-D4 in C-PCM water in PySCF, 3 runs (3 to 16 atoms): 18 to 98 s each on 8 vCPUs (AMD EPYC).", "relaxation of the likeliest forms by B3LYP-D4 in C-PCM water, in PySCF, 4 runs (13 to 16 atoms): 207 to 770 s each on 8 vCPUs (AMD EPYC, Intel Xeon).", "a search by a learned potential (OrbMol-v2, with a cheap continuum), with single points and forces by B3LYP-D4 in C-PCM water in PySCF, 2 runs (16 atoms): 151 to 164 s each on 8 vCPUs (Intel Xeon).", "relaxation of the likeliest forms by B3LYP-D4 in C-PCM water, in PySCF, 3 runs (3 to 7 atoms): 17 to 836 s each on 4 vCPUs (AMD EPYC).", "vibrations by B3LYP-D4 in C-PCM water, in PySCF, 5 runs (2 to 10 atoms): 5 to 236 s each on 4 vCPUs (AMD EPYC, Intel Xeon).", "def2-TZVPD single points in PySCF, in four functionals in SMD water, and in ωB97M-V also in C-PCM and a vacuum, 12 runs (2 to 16 atoms): 5 to 412 s each on 4 vCPUs (AMD EPYC, Intel Xeon).", "vibrations by B3LYP-D4 in C-PCM water, in PySCF, 2 runs (13 to 16 atoms): 185 to 237 s each on 16 vCPUs (AMD EPYC).", "a search of outer waters by a learned potential (OrbMol-v2, with a cheap continuum), 10 runs (43 to 52 atoms): 333 to 1,129 s each on 32 vCPUs (AMD EPYC, Intel Xeon).", "relaxation with outer waters by B3LYP-D4 in C-PCM water, in PySCF, 16 runs (43 to 52 atoms): 808 to 2,127 s each on 16 vCPUs (AMD EPYC, Intel Xeon).", "def2-TZVPD single points in PySCF, in three functionals in SMD water, 10 runs (43 to 52 atoms): 611 to 1,970 s each on 16 vCPUs (AMD EPYC, Intel Xeon).", "vibrations with outer waters by B3LYP-D4 in C-PCM water, in PySCF, 10 runs (46 to 52 atoms): 1,376 to 1,809 s each on 32 vCPUs (AMD EPYC, Intel Xeon).", "a search by a learned potential (OrbMol-v2, with a cheap continuum and a closed-shell stand-in for the centre), with single points by B3LYP-D4 in C-PCM water in PySCF (7 atoms): 59 s on 8 vCPUs (Intel Xeon).", "a search by a learned potential (OrbMol-v2, with a cheap continuum and a closed-shell stand-in for the centre), with single points and forces by B3LYP-D4 in C-PCM water in PySCF (16 atoms): 175 s on 8 vCPUs (AMD EPYC).", "a search for forms with more bound waters by a learned potential (OrbMol-v2, with a cheap continuum), with single points by B3LYP-D4 in C-PCM water in PySCF (16 atoms): 113 s on 8 vCPUs (AMD EPYC).", "a search of outer waters by a learned potential (OrbMol-v2, with a cheap continuum), with a closed-shell stand-in for the centre, 6 runs (43 to 49 atoms): 654 to 1,344 s each on 32 vCPUs (AMD EPYC, Intel Xeon).", "relaxation by B3LYP-D4 in C-PCM water, in PySCF (2 atoms): 17 s on 4 vCPUs (AMD EPYC).", "ωB97M-V/def2-QZVPPD single point in SMD water, in PySCF, 4 runs (2 to 16 atoms): 5 to 237 s each on 4 vCPUs (AMD EPYC)."]}